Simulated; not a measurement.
{"formula": "FeSbTe", "space_group": "P2_1/c", "property": "plasma frequency and Fermi velocity", "method": {"name": "r²SCAN", "program": "The DFT code and BoltzTraP2 26.3.1", "known_error": "In our tests on 28 metals, its plasma frequencies missed the measured ones by 13% in the median and were mostly too high, most of all in the magnets Fe and FeSn, at 1.7 and 2.6 times the measured."}, "notes": ["BoltzTraP2 interpolated the bands from 8644 irreducible k-points. The sums over the Fermi surface are at 300 K, without spin–orbit coupling. The plasma frequency is Drude's, unscreened. All electrons are taken to have one mean free path λ, which isn't calculated. Correlations that make electrons heavier are left out.", "These are the figures of the magnetic order that is given, and can change much with that order.", "The remaining notes are on the crystal's structure and ground state.", "A non-collinear magnetic order, of which none was calculated, may be lower.", "r²SCAN can give a metal moments that are too large, or that the real one lacks, and can choose the wrong order."], "caution": "Some of these results are doubtful; see the notes after them.", "structure": {"cell": {"a": 6.573, "b": 6.41, "c": 6.565, "beta": 112.06}, "sites": [["Fe", "4e", 0.2474, 0.0008, 0.2469], ["Sb", "4e", 0.3581, 0.1459, 0.6417], ["Te", "4e", 0.1496, 0.6373, 0.3484]], "relaxed_in": "r²SCAN", "starting_structure": "a calculated one from the Materials Project"}, "values": {"plasma_frequency_eV": 1.1, "rms_fermi_velocity_1e5_m_per_s": 2.88, "resistivity_times_mean_free_path_1e-16_ohm_m2": 130, "lowest_plasma_frequency_eV": 0.96, "highest_plasma_frequency_eV": 1.26, "resistivity_times_mean_free_path_along_best_axis_1e-16_ohm_m2": 112, "resistivity_times_mean_free_path_along_worst_axis_1e-16_ohm_m2": 145}, "ground_state": {"method": "r²SCAN", "program": "dft", "energy_above_hull_meV_per_atom": 82, "magnetic_order": "antiferromagnetic"}, "notes_on_the_results": {"notes": ["The plasma frequency is 1.26 eV at 11° from a, 1.06 at 11° from the normal to the ab plane and 0.96 along b, with a root mean square of 1.10.", "The resistivity times λ is 112 × 10⁻¹⁶ Ω m² at 11° from a, 136 along b and 145 at 11° from the normal to the ab plane, with a harmonic mean of 130.", "In this method it has few carriers, whose number rests on a slight overlap of the bands, so these figures are only rough."]}, "run_times": {"this_property": ["r²SCAN single point with band energies, 26 runs (12 atoms, 352 k-points, spin-polarised): from 63 s (bands at 406 k-points) to 1.9 min (bands at 605 k-points) on 16 vCPUs (AMD EPYC), summing to 39 min.", "BoltzTraP2, band interpolation and Boltzmann transport, 4 runs (12 atoms, 12 bands): from 5 s (152 irreducible k-points) to 45 s (3,026 irreducible k-points) on 4 vCPUs (AMD EPYC), summing to 62 s.", "BoltzTraP2, band interpolation and Boltzmann transport (12 atoms, 12 bands, 8,644 irreducible k-points): 4.8 min on 32 vCPUs (AMD EPYC).", "Together these used 13 vCPU-hours."]}}